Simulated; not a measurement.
{"formula": "Al2Se3", "space_group": "Cc", "property": "point defect", "of": {"defect": "Se on Al's site", "site": ["Al", "4a", 0, 0.0657, 0]}, "method": {"name": "HSE06 supercell at one k-point, with the atoms held where r²SCAN left them after a search in PBEsol, and corrected for its size", "program": "VASP 6.6.1, with our DFT code for the band gap and the permittivities, and pydefect 0.10.1 for the correction", "known_error": "This sort of defect wasn't checked systematically, but donors' levels deeper than 0.1 eV were 0.3 eV from measured ones on average, and anion vacancies' 0.5 eV; it binds localised holes less deeply than our study in r²SCAN, by up to 2 eV in the widest gaps."}, "notes": ["Only the nearest neighbours are listed, so longer bonds may be left out.", "The remaining notes are on the crystal's structure and ground state.", "The gap in r²SCAN is typically 20 to 30% too narrow, by our tests."], "caution": "Some of these results are doubtful; see the notes after them.", "structure": {"cell": {"a": 11.824, "b": 6.78, "c": 7.392, "beta": 121.09}, "sites": [["Al", "4a", 0, 0.0657, 0], ["Al", "4a", 0.1589, 0.4035, 0.4879], ["Se", "4a", 0.0292, 0.4139, 0.1035], ["Se", "4a", 0.2021, 0.0889, 0.6288], ["Se", "4a", 0.3628, 0.4112, 0.1152]], "relaxed_in": "r²SCAN", "starting_structure": "a measured one from the Crystallography Open Database"}, "values": {"host_band_gap_eV": 2.89, "stable_charges": [0, -1, -3], "further_charges_may_be_stable": true, "transition_levels": [{"charges": "0/-1", "above_valence_band_eV": 0.62, "below_conduction_band_eV": 2.27}, {"charges": "-1/-3", "above_valence_band_eV": 1.87, "below_conduction_band_eV": 1.02}]}, "ground_state": {"method": "r²SCAN", "program": "our DFT code", "energy_above_hull_meV_per_atom": 0, "magnetic_order": "none"}, "notes_on_the_results": {"notes": ["Charges from +3 to −3 were calculated, in a supercell of 50 atoms whose images lie 10.2 Å apart. There, at one mean-value k-point, away from Γ, VASP relaxed 27 defect structures with PBEsol, and then, with r²SCAN, the best at each charge that the defect held. A relaxation stops, often at its first step in the second functional, once it is predicted to gain under 4 meV more in the first or 8 meV in the second, and that gain is counted. One that runs out of steps may have up to 50 meV left. The size correction (after Kumagai and Oba) uses a static permittivity of 7.2 to 10.3 by axis. Of two sites it is on the one that is lowest at a charge of +3, by 0.04 eV in PBEsol. Its other charges were started only there, and on another site its levels may differ.", "VASP then ran HSE06 on five of the defect's structures and on the perfect cell, with the atoms held. Those are the states that were stable in r²SCAN or might become so, and the hybrid hasn't tested any other charge. The valence-band top is the perfect cell's highest level, moved by r²SCAN's step from its k-point to the true top, and the gap of 2.9 eV is HSE06's by our DFT code.", "As the Fermi level rises through the gap, the defect's charge seems to go from 0 to −1, then −3. (0/−1) lies 0.62 eV above the valence-band top and 2.27 eV below the conduction-band bottom. (−1/−3) lies 1.87 eV above the valence-band top and 1.02 eV below the conduction-band bottom. It takes more than one electron at once (negative U), and there the charge −2 lies 0.15 eV higher. No positive state was found to be stable in the gap (but no starting structure put a second hole into the first one's distortion).", "Counting from the valence-band top, the study from r²SCAN's energies, in the same gap, has (0/−1) at 0.89 eV; (−1/−3) at 1.89 eV. That study's energy at a charge of 0 isn't plain r²SCAN's, whose self-interaction tends to spread a carrier. The trapped hole's energy is taken from its orbital, as calculated in the same structure without that carrier.", "At a charge of 0, with one unpaired electron and 80% of the atoms' spin on two Se, it has 3 Se at 2.32 to 2.74 Å, where Al had 4 Se at 2.32 to 2.45 Å (of which 1 Se is now 3.12 Å away), and lies 0.5 Å off the site. At a charge of −1, it has 3 Se at 2.34 to 2.75 Å, where Al had 4 Se at 2.32 to 2.45 Å (of which 1 Se is now 3.52 Å away), and lies 0.9 Å off the site. At a charge of −3, it has 1 Se at 2.40 Å and 2 Al at 2.44 to 2.73 Å, where Al had 4 Se at 2.32 to 2.45 Å (of which 3 Se are now 2.95 to 3.58 Å away), and lies 1.3 Å off the site, and one Se atom has moved 0.9 Å away from the defect's site.", "With self-interaction taken out, the study in r²SCAN traps a hole 0.89 eV from the valence-band top, at a charge of 0. Methods can differ by half an eV or more on such a carrier, even on one structure.", "At a charge of +1, r²SCAN's own state would be stable. It is left out, since this method can't put a further hole's energy on the same footing as the trapped first one's, so the defect may well turn positive.", "The study in r²SCAN has these doubts, which the hybrid hasn't tested. A separate search, for the crystal's doping limits, found this defect lower, with a formation energy at the valence-band top of 1.17 eV at a charge of +1, though perhaps on another site. So a stable charge or a level may be missing or wrong here.", "HSE06 often makes so wide a gap too narrow, by a few tenths of an eV or, in the widest, by over 2 eV, so levels may lie further from one edge or both than is given, and one just inside the true gap may be missed."]}, "run_times": {"this_property": ["Our DFT code, r²SCAN single point (10 atoms, 36 k-points): 8 s on 4 vCPUs (AMD EPYC).", "Our DFT code, HSE06 single point with band energies (10 atoms, 36 k-points, bands at 5 k-points): 94 s on 16 vCPUs (AMD EPYC).", "Our DFT code, r²SCAN single point with band energies (10 atoms, 75 k-points, bands at 4 k-points): 13 s on 4 vCPUs (AMD EPYC).", "Our DFT code, r²SCAN DFPT Γ-point phonons, permittivity and Born charges with their ground state (10 atoms, 60 k-points, further k-points of its own for the field's response): 46 s on 16 vCPUs (AMD EPYC).", "pydefect, finite-size charge corrections, 39 runs: 2 to 3 s each on 4 vCPUs (AMD EPYC), summing to 85 s.", "Its runs, timed or not, include those on the perfect crystal, and the semilocal search for the defect's structures."]}}